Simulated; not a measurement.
{"material": "amorphous W₆₄B₃₆", "nominal_atomic_percent": {"B": 36.0, "W": 64.0}, "how_its_cells_were_made": "The learned potential PET-MAD-S 1.6 cooled 6 melts of about 100 atoms (starting temperature 4500 K) at 120 K/ps, with its pressure corrected to DFT's, to 45% of their starting temperature, and then to 300 K in a few ps. VASP, in r²SCAN at one k-point, without spin, then relaxed each glass's atoms and volume at 0 K. So fast a quench leaves more disorder than a real glass has, and the composition may really crystallise or unmix.", "cell": "Number 3 of 6. One cell's values scatter about the glass's.", "atoms_in_the_cell": {"B": 36, "W": 64}, "structure": {"method": "A learned potential's quench, relaxed in r²SCAN by VASP.", "cubic_cell_side_angstrom": 10.8, "positions_angstrom": {"B": [[7.21, 0.14, 6.65], [2.85, 7.8, 6.0], [4.17, 2.0, 4.93], [2.26, 9.97, 9.68], [7.81, 5.82, 2.93], [8.42, 8.1, 2.23], [7.64, 1.67, 7.36], [1.4, 7.42, 10.19], [4.78, 6.09, 3.81], [7.1, 7.73, 5.65], [4.02, 8.97, 6.75], [4.35, 4.23, 8.83], [3.72, 9.42, 2.27], [0.35, 6.77, 3.78], [7.95, 4.7, 8.29], [7.93, 4.94, 1.32], [5.54, 0.54, 3.99], [2.75, 1.16, 5.54], [6.72, 9.42, 0.1], [2.25, 2.9, 10.18], [9.28, 0.07, 3.15], [9.63, 9.65, 4.7], [10.32, 2.97, 4.74], [0.85, 2.14, 10.77], [1.72, 3.77, 6.55], [10.68, 10.31, 6.13], [7.15, 6.11, 8.81], [3.46, 1.95, 9.37], [4.87, 5.56, 0.5], [8.92, 0.9, 10.37], [3.08, 7.42, 10.65], [9.31, 9.92, 9.67], [9.44, 4.06, 1.3], [10.29, 1.94, 9.84], [9.67, 4.8, 7.95], [5.66, 0.13, 10.45]], "W": [[2.05, 9.15, 0.98], [7.92, 8.14, 9.32], [8.81, 9.15, 6.81], [0.27, 10.74, 0.01], [6.58, 4.49, 10.3], [9.92, 1.95, 1.48], [8.99, 7.43, 4.39], [0.61, 4.34, 0.4], [4.75, 8.87, 10.39], [2.82, 8.02, 8.37], [5.94, 4.68, 2.29], [6.73, 1.83, 0.5], [8.48, 10.12, 1.1], [3.65, 0.56, 0.49], [7.2, 9.91, 4.65], [8.64, 3.71, 3.51], [4.18, 7.3, 1.95], [4.45, 8.87, 4.49], [0.35, 6.44, 8.52], [3.22, 4.7, 2.28], [0.33, 9.15, 8.46], [9.03, 1.06, 5.27], [8.35, 2.78, 9.19], [10.49, 8.97, 2.63], [6.48, 7.56, 3.41], [2.03, 8.63, 3.73], [4.85, 0.2, 6.09], [7.26, 10.75, 9.0], [7.44, 1.35, 2.94], [4.24, 3.31, 0.21], [2.53, 6.13, 4.44], [4.57, 4.2, 4.91], [1.51, 6.68, 1.65], [2.18, 3.06, 4.41], [0.69, 1.84, 6.3], [6.97, 7.11, 0.81], [0.59, 0.42, 3.91], [2.85, 5.46, 7.23], [6.99, 5.35, 4.95], [2.71, 5.36, 10.0], [5.57, 2.15, 8.85], [2.14, 10.02, 6.26], [9.06, 5.51, 10.09], [0.5, 7.72, 6.01], [6.13, 8.89, 7.36], [9.72, 0.77, 8.0], [9.72, 6.21, 1.94], [0.13, 5.02, 5.79], [0.41, 4.41, 3.08], [3.25, 0.35, 3.5], [5.97, 4.49, 7.38], [4.06, 10.64, 8.55], [5.01, 6.53, 9.14], [0.61, 3.67, 8.53], [6.45, 2.31, 5.39], [4.78, 2.31, 2.73], [4.98, 6.8, 6.15], [10.11, 8.01, 0.06], [5.73, 10.16, 2.03], [8.67, 3.51, 6.44], [3.48, 2.63, 7.12], [8.46, 6.45, 7.03], [1.56, 1.08, 8.77], [1.9, 2.14, 1.91]]}}, "density": {"method": "The volume that VASP's r²SCAN gave after the learned potential's quench.", "known_error": "Against 31 measured amorphous metals it was 3% high on average, and its root-mean-square error in a change was 9%.", "g_per_cm3": 16.0}, "resistivity": {"method": "Calculated by the Kubo–Greenwood formula, in r²SCAN without spin, by our plane-wave PAW DFT code, at 500 eV on a shifted 3×3×3 mesh. The formula's delta function is broadened to a half-width of 0.1 eV at 1/e of its height. The conductivity is averaged over the axes. The structure is VASP's relaxed one, with no thermal motion, so the temperature enters only by the Fermi function. Spin–orbit coupling, localisation beyond the cell, and a real sample's impurities, voids and surfaces are left out.", "known_error": "It narrowly missed our bar on 93 measured amorphous metals with under 40% of Mn, Fe and Co. It was about 10% low on average, and the root-mean-square error of the logarithm was 26% (32% among films), against 53% for one constant. By a split made afterwards, the 71 that are based on transition metals give 21% against 28%, with 83% of clearly different pairs in the right order, where our bar is 85%. All ten that measure over 300 µΩ cm came out at 0.4 to 0.7 of that. Only one of the 93 held nitrogen, and none was a boride or phosphide of an early transition metal.", "at_300_k_microohm_cm": 156.0, "at_other_broadenings_microohm_cm": {"0.05 eV": 183.0, "0.2 eV": 161.0, "0.4 eV": 155.0}, "notes_on_the_results": {"cautions": ["Among the checked alloys that were calculated at 100 to 200 µΩ cm, one constant did as well as this method (22%), so a small difference from another such alloy may not be real."]}}, "density_of_states": {"method": "Our sums over the same levels, in r²SCAN without spin, by our plane-wave PAW DFT code, each broadened by exp(−x²/s²) with s = 0.15 eV, and counting both spins.", "known_error": "It wasn't checked against measurements. A measured Sommerfeld coefficient is larger than the bare one, by the electrons' coupling to vibrations and spins.", "at_the_fermi_level_per_ev_and_atom": 0.42}, "run_times": ["r²SCAN ground state and Kubo–Greenwood sums in our DFT code (100 atoms): 137 s on 16 vCPUs (AMD EPYC)."]}